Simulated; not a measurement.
{"formula": "MgNiZn3", "space_group": "P1", "property": "orbital make-up of the electronic states", "method": {"name": "r²SCAN, with Löwdin's projections of the states", "program": "our DFT code", "known_error": "In our tests on 61 crystals, our DFT code and VASP agreed within 0.05 eV on a centre and 1 point on a share nine times in ten, but another choice of orbitals often changes a share by 10 to 60% of itself, and typically moves a centre by 0.1 eV, or by 0.3 for an early metal's d and 0.7 for a metal's p."}, "notes": ["Our DFT code projects the states on free atoms' orbitals, made orthogonal by Löwdin's method, and our own script averages over energy, so counts and shares are approximate.", "A shell's centre is the mean energy of the middle 80% of its filled states, over all its element's atoms, and its marks are the means around their 10% and 90% points. Its count includes its share of the bonds, so a formally empty shell has one too.", "In our tests against measurement (in arXiv:1505.05245 and arXiv:2007.11150), r²SCAN put the d states of Zn and Cd 1.6 to 3.2 eV too high.", "Energies are from the Fermi level, and states are counted down to −12 eV, or −17 for Zn 3d. A shell may have gaps between its marks, so its centre is a mean and needn't be a level. Weight in a distant band can pull a mark far out, and the centre too.", "Densities of states are of both spins, and are converged to about 5%, except beside narrow peaks and in dips. Those at the Fermi level are averaged over about 0.1 eV, so beside a steep edge they take in its tail."], "caution": "Some of these results are doubtful; see the notes after them.", "values": {"filled_shells": {"Ni 3d": {"electrons_per_atom": 9.1, "centre_eV": -1.64, "lower_mark_eV": -2.8, "upper_mark_eV": -0.8}, "Zn 3d": {"electrons_per_atom": 10.0, "centre_eV": -7.71, "lower_mark_eV": -8.4, "upper_mark_eV": -7.2}}, "states_at_the_fermi_level_per_eV_per_atom": 0.28, "mean_states_per_eV_per_atom_in_ranges_from_the_fermi_level": {"−1.5 to 0 eV": 0.72, "−0.3 to 0 eV": 0.32, "0 to 0.3 eV": 0.28, "0 to 1.5 eV": 0.24}, "shares_at_the_fermi_level_percent": {"Ni 3d": 30, "Zn 3d": 1, "the rest": 69}, "states_at_the_fermi_level_per_eV_per_atom_of_its_element": {"Ni 3d": 0.42, "Zn 3d": 0.006}}, "structure": {"cell": {"a": 4.934, "b": 4.985, "c": 6.227, "alpha": 73.27, "beta": 75.95, "gamma": 88.13}, "sites": [["Mg", "1a", 0, 0, 0], ["Mg", "1a", 0.3925, 0.8847, 0.3634], ["Ni", "1a", 0.051, 0.593, 0.7981], ["Ni", "1a", 0.8766, 0.097, 0.5131], ["Zn", "1a", 0.2021, 0.4276, 0.1607], ["Zn", "1a", 0.3117, 0.2982, 0.5627], ["Zn", "1a", 0.5271, 0.7962, 0.824], ["Zn", "1a", 0.5796, 0.2852, 0.8512], ["Zn", "1a", 0.702, 0.4303, 0.1821], ["Zn", "1a", 0.8635, 0.6207, 0.473]], "relaxed_in": "r²SCAN", "starting_structure": "a calculated one from the Alexandria database"}, "ground_state": {"method": "r²SCAN", "program": "our DFT code", "energy_above_hull_meV_per_atom": 70, "magnetic_order": "none"}, "notes_on_the_results": {"notes": ["Within 1.5 eV of the Fermi level the density of states, per eV and atom and averaged over about 0.1 eV, is highest (1.56) at the lower end of that range. Within 1.5 eV of the Fermi level it is lowest (0.20) at +1.10 eV.", "The rest of the states lies in shells that aren't named, such as most elements' outer s, or in no orbital, as between the atoms. At the Fermi level it is so large that the named shells are a poor description. Most metals' empty p shells aren't projected on, so their neighbours' counts and shares take in part of that weight."]}, "run_times": {"this_property": ["Our DFT code, r²SCAN single point with density of states (10 atoms, 384 k-points, 2,352-point k-mesh for the density of states): 1.9 min on 16 vCPUs (AMD EPYC)."]}}